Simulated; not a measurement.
{"formula": "PtAgZn2", "space_group": "P4/mmm", "property": "electric field gradients and quadrupole couplings", "method": {"name": "r²SCAN", "program": "dft", "known_error": "These runs use's own PAW data, which differ from the ground state's."}, "notes": ["The gradients are for atoms at rest. Vzz is the tensor's principal value of largest size. A coupling is the size of eQVzz/h, for the isotope's tabulated quadrupole moment Q (Stone, IAEA, INDC(NDS)-0833, 2021).", "Spin–orbit coupling is left out, which can move the gradients at and beside Pt. In our tests it moved some heavy elements' by next to nothing, and Bi's in Bi₂Se₃ by over half.", "We haven't compared a gradient at Pt with measurement, so the known error doesn't cover it."], "caution": "Some of these results are doubtful; see the notes after them.", "structure": {"cell": {"a": 2.84, "c": 7.39}, "sites": [["Pt", "1a", 0, 0, 0], ["Ag", "1b", 0, 0, 0.5], ["Zn", "2h", 0.5, 0.5, 0.2345]], "relaxed_in": "r²SCAN", "starting_structure": "a calculated one from the Alexandria database"}, "values": {"sites": {"Pt": {"Vzz_1e21_V_per_m2": 13.5, "asymmetry": 0.0, "Vzz_axis": "along c"}, "Ag": {"Vzz_1e21_V_per_m2": 3.56, "asymmetry": 0.0}, "Zn": {"Vzz_1e21_V_per_m2": -1.42, "asymmetry": 0.0, "isotope": "67Zn", "quadrupole_coupling_size_MHz": 4.18, "highest_NQR_line_MHz": 1.25}}}, "ground_state": {"method": "r²SCAN", "program": "dft", "energy_above_hull_meV_per_atom": 51, "magnetic_order": "none"}, "notes_on_the_results": {"notes": ["By Löwdin's projections in the DFT code, Pt's d orbitals hold 9.29 electrons, and dxy + dx²−y² − (dxz + dyz)/2 − dz² is −0.08, with z along the axis of Vzz. These counts move charge from anions to cations, so they compare only between sites with like neighbours, and to about 0.03 electron. A positive imbalance makes Vzz more positive, but uneven p orbitals, which aren't counted, often outweigh it.", "The gradient at Pt is what is left of large parts that cancel.", "At Ag and Zn, a coarser mesh of k-points may change the gradient by up to a quarter, or by 0.04 × 10²¹ V/m² where it is small.", "The remaining notes are on the crystal's structure and ground state.", "Another structure of this formula, one built by analogy in space group Fm-3m, lies 13 meV per atom below the crystal."]}, "run_times": {"this_property": ["r²SCAN single point with electric field gradients (4 atoms, 16,820 k-points): 2.9 min on 4 vCPUs (Intel Xeon).", "r²SCAN single point with electric field gradients on a coarser k-mesh as a check (4 atoms, 6,400 k-points): 40 s on 4 vCPUs (Intel Xeon).", "r²SCAN single point (4 atoms, 3,468 k-points): 18 s on 4 vCPUs (AMD EPYC).", "Together these used 15 vCPU-minutes."]}}